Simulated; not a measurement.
{"formula": "Ca4BiAsBr2", "space_group": "P2/m", "property": "orbital make-up of the electronic states", "method": {"name": "r²SCAN+rVV10, with Löwdin's projections of the states", "program": "our DFT code", "known_error": "In our tests on 61 crystals, our DFT code and VASP agreed within 0.05 eV on a centre and 1 point on a share nine times in ten, but another choice of orbitals often changes a share by 10 to 60% of itself, and typically moves a centre by 0.1 eV, or by 0.3 for an early metal's d and 0.7 for a metal's p."}, "notes": ["Our DFT code projects the states on free atoms' orbitals, made orthogonal by Löwdin's method, and our own script averages over energy, so counts and shares are approximate.", "A shell's centre is the mean energy of the middle 80% of its filled states, over all its element's atoms, and its marks are the means around their 10% and 90% points. Its count includes its share of the bonds, so a formally empty shell has one too.", "Energies are from the valence-band top, and states are counted down to −17 eV. A shell may have gaps between its marks, so its centre is a mean and needn't be a level. Weight in a distant band can pull a mark far out, and the centre too.", "The shares of the highest filled and the lowest empty state are means over any states that are degenerate with them. Those within 0.3 eV can differ, since a flatter band nearby can outweigh that state.", "The rest of the states lies in shells that aren't named, such as most elements' outer s, or in no orbital, as between the atoms. At the lowest empty state it is so large that the named shells are a poor description. Most metals' empty p shells aren't projected on, so their neighbours' counts and shares take in part of that weight.", "The empty d shell of Ca is projected on for the shares, and not for the counts.", "The d shell of Ca is wide enough to take in part of the neighbours' states, so its weight in the filled states can be too high.", "These states are calculated without spin–orbit coupling, which would split Bi 6p and Br 4p.", "The remaining notes are on the crystal's structure and ground state.", "Without spin–orbit coupling, the gap in r²SCAN+rVV10 of a compound of Pb, Bi or Po can be far wider than the real one, as it is in PbTe and Bi₂Te₃.", "With spin–orbit coupling a gap in r²SCAN+rVV10 is usually too narrow, so it needn't be nearer the real one than the gap without."], "structure": {"cell": {"a": 7.492, "b": 4.43, "c": 7.72, "beta": 110.22}, "sites": [["Ca", "2m", 0.2152, 0, 0.7273], ["Ca", "2n", 0.2202, 0.5, 0.2554], ["Bi", "1a", 0, 0, 0], ["As", "1f", 0, 0.5, 0.5], ["Br", "1e", 0.5, 0.5, 0], ["Br", "1g", 0.5, 0, 0.5]], "relaxed_in": "r²SCAN+rVV10", "starting_structure": "a calculated one from the Alexandria database"}, "values": {"filled_shells": {"Bi 6s": {"electrons_per_atom": 1.8, "centre_eV": -9.9, "lower_mark_eV": -10.1, "upper_mark_eV": -9.4}, "Bi 6p": {"electrons_per_atom": 5.0, "centre_eV": -1.18, "lower_mark_eV": -2.2, "upper_mark_eV": -0.5}, "As 4s": {"electrons_per_atom": 1.8, "centre_eV": -9.7, "lower_mark_eV": -9.9, "upper_mark_eV": -9.4}, "As 4p": {"electrons_per_atom": 5.0, "centre_eV": -1.6, "lower_mark_eV": -2.3, "upper_mark_eV": -0.8}, "Br 4p": {"electrons_per_atom": 5.7, "centre_eV": -5.15, "lower_mark_eV": -5.8, "upper_mark_eV": -4.5}}, "shares_within_0.3_eV_of_the_valence_band_top_percent": {"Bi 6p": 63, "Ca 3d": 31, "As 4p": 3, "Br 4p": 1, "the rest": 2}, "shares_within_0.3_eV_of_the_conduction_band_bottom_percent": {"Ca 3d": 76, "Bi 6p": 1, "As 4s": 1, "Bi 6s": 1, "Br 4p": 1, "As 4p": 1, "the rest": 20}, "shares_of_the_highest_filled_state_percent": {"Bi 6p": 65, "Ca 3d": 29, "As 4p": 3, "Br 4p": 2, "the rest": 1}, "shares_of_the_lowest_empty_state_percent": {"Ca 3d": 48, "As 4s": 4, "Bi 6s": 3, "the rest": 45}}, "ground_state": {"method": "r²SCAN+rVV10", "program": "our DFT code", "energy_above_hull_meV_per_atom": 73, "magnetic_order": "none"}, "run_times": {"this_property": ["Our DFT code, r²SCAN+rVV10 single point with density of states, 2 runs (8 atoms, 96 k-points, 832-point k-mesh for the density of states): 18 to 26 s each on 16 vCPUs.", "Of these, the runs added for the analysis of the shells (methods run: r²SCAN+rVV10) used 6.9 vCPU-minutes.", "Of these, the runs added for the analysis of the band edges (methods run: r²SCAN+rVV10) used 4.8 vCPU-minutes.", "A calculation may also rest on runs that weren't added for it."]}}